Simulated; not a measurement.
{"formula": "C44H24N4", "space_group": "P-1", "property": "electric field gradients and quadrupole couplings", "method": {"name": "r²SCAN+rVV10", "program": "dft", "known_error": "In our tests on 74 crystals, 83 quadrupole couplings of various elements lay typically 10% from the measured ones, and within 25% four times in five, though small ones can be far off."}, "notes": ["The gradients are for atoms at rest. Vzz is the tensor's principal value of largest size. A coupling is the size of eQVzz/h, for the isotope's tabulated quadrupole moment Q (Stone, IAEA, INDC(NDS)-0833, 2021). A site's number counts its element's sites in the structure's order.", "Our tests had no ²H, and no ¹⁴N in a molecule. Where water or a CH₃, NH₃ or NH₄ group turns, a measured coupling is an average, and can be far smaller."], "caution": "The crystal's structure or ground state is in some doubt; see the notes after the results.", "values": {"sites": {"C1": {"Vzz_1e21_V_per_m2": 2.63, "asymmetry": 0.01}, "C2": {"Vzz_1e21_V_per_m2": 3.01, "asymmetry": 0.19}, "C3": {"Vzz_1e21_V_per_m2": 3.1, "asymmetry": 0.09}, "C4": {"Vzz_1e21_V_per_m2": 2.97, "asymmetry": 0.11}, "C5": {"Vzz_1e21_V_per_m2": 2.83, "asymmetry": 0.14}, "C6": {"Vzz_1e21_V_per_m2": 3.13, "asymmetry": 0.1}, "C7": {"Vzz_1e21_V_per_m2": 2.96, "asymmetry": 0.29}, "C8": {"Vzz_1e21_V_per_m2": 3.06, "asymmetry": 0.32}, "C9": {"Vzz_1e21_V_per_m2": 2.73, "asymmetry": 0.22}, "C10": {"Vzz_1e21_V_per_m2": 2.76, "asymmetry": 0.38}, "C11": {"Vzz_1e21_V_per_m2": -3.17, "asymmetry": 0.03}, "C12": {"Vzz_1e21_V_per_m2": 3.22, "asymmetry": 0.05}, "C13": {"Vzz_1e21_V_per_m2": 2.81, "asymmetry": 0.14}, "C14": {"Vzz_1e21_V_per_m2": 2.97, "asymmetry": 0.31}, "C15": {"Vzz_1e21_V_per_m2": 1.17, "asymmetry": 0.52}, "C16": {"Vzz_1e21_V_per_m2": -3.17, "asymmetry": 0.02}, "C17": {"Vzz_1e21_V_per_m2": 3.05, "asymmetry": 0.43}, "C18": {"Vzz_1e21_V_per_m2": 3.44, "asymmetry": 0.24}, "C19": {"Vzz_1e21_V_per_m2": 2.95, "asymmetry": 0.15}, "C20": {"Vzz_1e21_V_per_m2": 2.59, "asymmetry": 0.03}, "C21": {"Vzz_1e21_V_per_m2": 2.85, "asymmetry": 0.16}, "C22": {"Vzz_1e21_V_per_m2": 3.19, "asymmetry": 0.43}, "H1": {"Vzz_1e21_V_per_m2": 2.9, "asymmetry": 0.05, "isotope": "2H", "quadrupole_coupling_size_MHz": 0.2, "highest_NQR_line_MHz": 0.153}, "H2": {"Vzz_1e21_V_per_m2": 2.86, "asymmetry": 0.06, "isotope": "2H", "quadrupole_coupling_size_MHz": 0.198, "highest_NQR_line_MHz": 0.151}, "H3": {"Vzz_1e21_V_per_m2": 2.83, "asymmetry": 0.07, "isotope": "2H", "quadrupole_coupling_size_MHz": 0.195, "highest_NQR_line_MHz": 0.15}, "H4": {"Vzz_1e21_V_per_m2": 2.91, "asymmetry": 0.06, "isotope": "2H", "quadrupole_coupling_size_MHz": 0.201, "highest_NQR_line_MHz": 0.154}, "H5": {"Vzz_1e21_V_per_m2": 2.85, "asymmetry": 0.06, "isotope": "2H", "quadrupole_coupling_size_MHz": 0.197, "highest_NQR_line_MHz": 0.151}, "H6": {"Vzz_1e21_V_per_m2": 2.81, "asymmetry": 0.07, "isotope": "2H", "quadrupole_coupling_size_MHz": 0.194, "highest_NQR_line_MHz": 0.149}, "H7": {"Vzz_1e21_V_per_m2": 2.85, "asymmetry": 0.06, "isotope": "2H", "quadrupole_coupling_size_MHz": 0.197, "highest_NQR_line_MHz": 0.151}, "H8": {"Vzz_1e21_V_per_m2": 2.89, "asymmetry": 0.06, "isotope": "2H", "quadrupole_coupling_size_MHz": 0.199, "highest_NQR_line_MHz": 0.153}, "H9": {"Vzz_1e21_V_per_m2": 2.83, "asymmetry": 0.07, "isotope": "2H", "quadrupole_coupling_size_MHz": 0.196, "highest_NQR_line_MHz": 0.15}, "H10": {"Vzz_1e21_V_per_m2": 2.8, "asymmetry": 0.07, "isotope": "2H", "quadrupole_coupling_size_MHz": 0.193, "highest_NQR_line_MHz": 0.149}, "H11": {"Vzz_1e21_V_per_m2": 2.77, "asymmetry": 0.08, "isotope": "2H", "quadrupole_coupling_size_MHz": 0.191, "highest_NQR_line_MHz": 0.147}, "H12": {"Vzz_1e21_V_per_m2": 2.83, "asymmetry": 0.07, "isotope": "2H", "quadrupole_coupling_size_MHz": 0.196, "highest_NQR_line_MHz": 0.15}, "N1": {"Vzz_1e21_V_per_m2": -8.34, "asymmetry": 0.18, "Vzz_axis": "towards a neighbouring C", "isotope": "14N", "quadrupole_coupling_size_MHz": 4.12, "highest_NQR_line_MHz": 3.27}, "N2": {"Vzz_1e21_V_per_m2": -8.21, "asymmetry": 0.2, "Vzz_axis": "towards a neighbouring C", "isotope": "14N", "quadrupole_coupling_size_MHz": 4.06, "highest_NQR_line_MHz": 3.24}}}, "structure": {"cell": {"a": 6.795, "b": 10.045, "c": 11.804, "alpha": 107.83, "beta": 107, "gamma": 93.82}, "sites": [["C", "2i", 0.0106, 0.0637, 0.4868], ["C", "2i", 0.0346, 0.8116, 0.6643], ["C", "2i", 0.0547, 0.3155, 0.434], ["C", "2i", 0.0576, 0.9394, 0.6403], ["C", "2i", 0.0994, 0.1951, 0.587], ["C", "2i", 0.1201, 0.3197, 0.5585], ["C", "2i", 0.1452, 0.0723, 0.7387], ["C", "2i", 0.1653, 0.1952, 0.7134], ["C", "2i", 0.2112, 0.7716, 0.0269], ["C", "2i", 0.2171, 0.0316, 0.1019], ["C", "2i", 0.2819, 0.6166, 0.3141], ["C", "2i", 0.2916, 0.656, 0.9688], ["C", "2i", 0.2928, 0.9098, 0.041], ["C", "2i", 0.2971, 0.1651, 0.1143], ["C", "2i", 0.3786, 0.7082, 0.44], ["C", "2i", 0.4088, 0.6491, 0.5368], ["C", "2i", 0.4153, 0.9141, 0.3722], ["C", "2i", 0.4392, 0.8535, 0.4693], ["C", "2i", 0.453, 0.675, 0.9222], ["C", "2i", 0.4574, 0.9304, 0.9931], ["C", "2i", 0.4626, 0.1888, 0.0672], ["C", "2i", 0.4738, 0.0556, 0.4021], ["H", "2i", 0.0719, 0.4128, 0.4135], ["H", "2i", 0.0838, 0.7551, 0.0618], ["H", "2i", 0.0889, 0.8129, 0.7609], ["H", "2i", 0.0927, 0.015, 0.1388], ["H", "2i", 0.1987, 0.0743, 0.8353], ["H", "2i", 0.1903, 0.4198, 0.6345], ["H", "2i", 0.2337, 0.2955, 0.7897], ["H", "2i", 0.2258, 0.5505, 0.9599], ["H", "2i", 0.2377, 0.2565, 0.1607], ["H", "2i", 0.3519, 0.8457, 0.2744], ["H", "2i", 0.457, 0.1009, 0.3282], ["H", "2i", 0.4845, 0.4149, 0.1238], ["N", "2i", 0.1997, 0.5455, 0.2098], ["N", "2i", 0.4366, 0.6047, 0.6189]], "relaxed_in": "r²SCAN+rVV10", "starting_structure": "a measured one from the Crystallography Open Database"}, "ground_state": {"method": "r²SCAN+rVV10", "program": "dft", "energy_above_hull_meV_per_atom": 227, "magnetic_order": "none"}, "notes_on_the_results": {"notes": ["By Löwdin's projections, N1's p orbital along the axis of Vzz holds 1.49 electrons, and the two across it 1.09 each on average; N2's p orbital along the axis of Vzz holds 1.49 electrons, and the two across it 1.10 each on average. These counts move charge from anions to cations, so they compare only between sites with like neighbours, and to about 0.03 electron. In our tests such counts followed large changes of a gradient, but not always those of about 10%.", "The remaining notes are on the crystal's structure and ground state.", "In r²SCAN+rVV10, a gap as narrow as this crystal's is often half the real one, or less."]}, "run_times": {"this_property": ["r²SCAN+rVV10 single point with electric field gradients (72 atoms, 60 k-points): 26 s on 16 vCPUs (AMD EPYC).", "r²SCAN+rVV10 single point (72 atoms, 60 k-points): 87 s on 16 vCPUs (Intel Xeon).", "Together these used 30 vCPU-minutes."]}}